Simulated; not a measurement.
{"film": "amorphous Ga–Zn oxide (Ga:Zn = 1:1)", "defect": "one H in an oxygen vacancy", "method": "Plane-wave PAW DFT in VASP 6.6.1, with the potentials In_d, Ga_d_GW, Zn, O and H, at 450 eV, in a periodic amorphous cell of about 72 metal atoms, made self-consistent at the one k-point (¼, ¼, ¼). Each run begins with a rough one in PBEsol, which in a charged cell gives a BRMIX warning, as it starts from neutral atoms. Every run is a single point at a structure that r²SCAN relaxed in our DFT code, in a cell that a learned potential had quenched. A defect's structure is a minimum from a search about one site. It needn't be the lowest there, nor its charge the stable one. The cell has one defect for about 100 O, and a uniform background cancels any charge. Its O are matched to the perfect film's by the least movement, which also names any vacant site, and a distance from the defect is from the nearest of that site and its H. r²SCAN and LAK are meta-GGAs, and HSE06 is a screened hybrid. A shift is a core electron's binding energy, as XPS sees it, less its element's mean in the perfect cell. An initial-state shift has no hole, and is that of the depth of r²SCAN's 1s level, for the metals too. A shift with the hole comes from the cost in total energy of taking an electron from one atom's O 1s, In 3d, Ga 2p or Zn 2p shell and out of the cell, while the valence electrons relax, without spin, and the atoms and the other core electrons are held. That cost less the 1s level's depth is set against its mean over eight O, or two atoms of that metal, drawn at random from the perfect cell, and the difference is added to the initial-state shift. A defect's cell is aligned with the perfect one on the levels of the half of the atoms that lie furthest from the defect. The atoms described are any hydroxyl's O, the nearest metal to any H on metal and, where electrons are trapped, the nearby metal or pair of metals whose spheres gain most s electrons in r²SCAN. Beside an H, those must also match the metals that hold the electrons in our DFT code. If that leaves no O or no metal, the most changed one is added, which is that within 4 Å whose 1s level the defect moves most, up or down. In, Ga and Zn count as bonded to O within 2.65, 2.35 and 2.5 Å, and to H within 2.45, 2.2 and 2.25, and H to O within 1.3.", "film's_making": "The film is modelled by 8 cubic, periodic and stoichiometric cells of 162 atoms, with no surface and no hydrogen of their own. A learned potential cooled each from a melt, at 10 K/ps from 1,900 to 700 K, at no pressure. r²SCAN relaxed the cells to zero pressure, though a cube keeps a shear stress of about 1 GPa, and aged them: it put a vacancy (neutral, and +2) or a proton at each O, or a hydride beside each metal atom, relaxed, undid that and relaxed again, and kept any form that was over 0.04 eV lower with no O–O or metal–metal bond. A wider search can still find lower ones. A sputtered or ALD film isn't made so, and its structure may differ.", "known_errors": "An initial-state shift can have the wrong sign beside a defect: in our first 450 or so defects, r²SCAN's hole added 0.4 to 1.0 eV at a hydroxyl, and took 0.3 to 1.0 eV from a metal with trapped electrons, 0.2 ± 0.1 from a hydride's metal and 0.1 ± 0.2 from an O beside a vacancy. Beside a charged defect that was alone, with no free carriers, the shifts would be roughly 0.2 eV higher for each positive charge and lower for each negative one, which can be 100% of them, and that isn't added. The few drawn atoms leave the zero of the shifts with a hole unsure by about 0.04 eV, or 8% of a shift of 0.5 eV. In five defects' cells, a cutoff of 600 eV or four k-points moved r²SCAN's shifts by at most 0.01 eV, or 2% of their mean size. Between gases, such shifts were within about 5% of those of PySCF with all electrons, though each metal had only two or three gases. No larger cell was tried, and no second code has repeated a film.", "lab_check": "Against hydroxyls' measured O 1s shifts in eight crystalline hydroxides and oxyhydroxides, r²SCAN's were 14% (0.16 eV) off on average, mostly too small, which passes our bar of 25%. LAK's and HSE06's were 12% off. In amorphous InGaZnO₄, ZnGa₂O₄ and ZnAl₂O₄, seven separations of O 1s from a metal's line, less the same in that metal's own oxide, were 92% (0.23 eV) off in r²SCAN, which misses that bar, though the sources themselves scatter by 0.1 to 0.3 eV. The shifts of metal–metal bonds in GaSe and InSe had the right sign and were 33% too small, but are too few for a test. No shift at a vacancy or a hydride was checked.", "series": "XPS shifts: single H atoms in oxygen vacancies in amorphous Ga–Zn oxide (Ga:Zn = 1:1)", "cell": {"name": "cell 7, site 87", "atoms_with_no_defect": "Ga36 Zn36 O90", "side_Å": 12.69, "film's_density_g/cm³": 5.17}, "charge": "+1", "hydrogen_is": "H on metal", "metals_about_the_vacant_site_in_the_perfect_film": "GaZn2", "atoms_within_4_Å_of_the_defect_or_described_below,_by_their_numbers_in_this_cell,_xyz_in_Å": "the vacant site: -0.13 -0.16 -0.24; H 161: 0.00 0.00 0.00; Zn 44: -1.26 0.89 0.34; Zn 51: 0.39 -1.11 1.34; O 103: 0.11 -2.63 0.05; Ga 22: -0.41 -0.52 -3.04; O 119: 1.38 -0.21 -2.68; O 127: 1.81 0.56 2.24; O 100: -1.64 0.75 -2.63; O 98: 2.31 -1.65 0.90; O 102: -3.11 0.36 -0.18; O 139: -1.03 2.92 0.05; O 121: -1.66 1.46 2.18; Ga 4: -1.04 -3.03 -1.27; O 114: -0.86 -1.28 2.82; Ga 35: 3.08 0.00 0.94; O 132: -0.29 -2.33 -2.79; Ga 17: 1.90 -2.95 -0.30; Ga 13: 2.44 1.29 -2.21; O 125: 3.32 1.12 -0.56; O 145: 1.21 2.70 -2.03; Zn 54: 0.77 3.64 -0.37; O 116: -2.77 -2.74 -0.85; Ga 11: -3.41 0.60 -2.01; Ga 15: -1.31 0.37 3.62; Zn 46: 1.49 2.45 2.69", "about_this_form": ["The film doesn't go back once this defect is undone, so its changes include a lasting rearrangement."], "atoms": [{"line": "O 1s of atom 119", "is": "the most changed O within 4 Å", "neighbours_(and_how_many_O_each_metal_has)": "Ga at 1.84 Å (4 O), Ga at 1.90 Å (4 O), Ga at 1.91 Å (4 O)", "from_the_defect_Å": 2.87, "in_the_perfect_film": "Ga at 1.83 Å (4 O), Ga at 1.88 Å (4 O), Ga at 1.89 Å (5 O)", "moved_from_there_Å": 0.21, "initial-state_shift_in_r²SCAN_eV": 0.41, "of_which_the_change_from_the_perfect_film_eV": 0.2, "shift_with_the_hole_eV": {"r²SCAN": 0.61, "LAK": 0.65, "HSE06": 0.65}}, {"line": "Zn 2p of atom 44", "is": "the nearest metal to an H on metal", "neighbours": "O at 1.97, 2.00 and 2.06 Å; H at 1.58 Å; nearest metal Zn at 2.78 Å", "from_the_defect_Å": 1.58, "in_the_perfect_film": "O at 1.85, 1.92, 1.99 and 2.03 Å; nearest metal Ga at 2.81 Å", "moved_from_there_Å": 0.24, "initial-state_shift_in_r²SCAN_eV": 0.79, "of_which_the_change_from_the_perfect_film_eV": 0.76, "shift_with_the_hole_eV": {"r²SCAN": 0.39, "LAK": 0.35, "HSE06": 0.37}}], "other_atoms_within_4_Å": {"columns": "the atom (and its neighbours), its distance from the defect in Å, its initial-state shift in r²SCAN, and the change in that from the perfect film, in eV", "rows": ["Zn 51 (4 O and 1 H, was 4 O) 1.78 0.29 0.52", "O 103 (Ga2Zn) 2.51 -0.45 -0.10", "Ga 22 (4 O) 2.84 0.56 0.38", "O 127 (Ga2Zn2, was Ga2Zn) 2.93 0.14 0.15", "O 100 (Ga3) 2.97 0.76 -0.03", "O 98 (Ga2Zn) 2.98 -0.36 -0.07", "O 102 (Ga2Zn2) 3.03 0.65 0.02", "O 139 (GaZn3) 3.09 0.50 0.02", "O 121 (Ga2Zn) 3.10 0.00 -0.10", "Ga 4 (4 O) 3.18 0.03 -0.03", "O 114 (Ga2Zn) 3.21 -0.01 -0.14", "Ga 35 (4 O) 3.22 0.11 0.02", "O 132 (Ga2Zn, was Ga3) 3.35 0.51 0.19", "Ga 17 (4 O) 3.45 -0.07 -0.09", "Ga 13 (4 O) 3.54 0.05 0.09", "O 125 (Ga2Zn) 3.55 0.26 0.00", "O 145 (Ga2Zn) 3.59 0.22 0.14", "Zn 54 (4 O) 3.74 0.26 0.15", "O 116 (GaZn2) 3.74 0.09 0.12", "Ga 11 (4 O) 3.80 0.39 -0.03", "Ga 15 (4 O) 3.87 -0.07 -0.09", "Zn 46 (4 O) 3.93 0.48 -0.01"]}, "initial-state_shifts_in_r²SCAN_of_the_cell's_89_O": {"mean_change_from_the_perfect_film_of_the_13_within_4_Å_eV": 0.03, "greatest_eV": {"here": 0.79, "at_the_same_sites_in_the_perfect_film": 0.78}, "number_over_+0.8_eV": {"here": 0, "at_the_same_sites_in_the_perfect_film": 0}}, "rough_addition_to_the_shifts_beside_the_defect_if_it_were_alone,_with_no_background_or_free_carriers,_as_a_point_charge_in_the_film's_calculated_static_permittivity_eV": 0.24, "mean_seconds_for_one_hole_on_16_vCPUs,_with_the_last_two_starting_from_r²SCAN's_orbitals": {"the start in PBEsol": 226, "r²SCAN": 256, "LAK": 270, "HSE06": 2306}, "run_times": ["r²SCAN ground state, with core levels and field gradients, in VASP, 2 runs (162 atoms): 555 to 645 s each on 16 vCPUs (AMD EPYC).", "single points with a core hole in r²SCAN, then LAK, then HSE06, in VASP, 2 runs (162 atoms): 2,943 to 3,178 s each on 16 vCPUs (AMD EPYC, Intel Xeon).", "LAK ground state, with core levels and field gradients, in VASP (162 atoms): 970 s on 16 vCPUs (AMD EPYC).", "HSE06 ground state, with core levels and field gradients, in VASP (162 atoms): 3,940 s on 16 vCPUs (AMD EPYC)."]}